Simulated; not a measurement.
{"material": "amorphous Y₅₁La₄₀Nb₉ oxide", "family": "amorphous high-κ oxides", "design": {"base": "Y", "second": "La", "second_percent": 40, "third": "Nb", "third_percent": 9, "fourth": null, "fourth_percent": 0, "nitrogen": 0}, "nominal_atomic_percent": {"La": 15.44, "Nb": 3.47, "O": 61.39, "Y": 19.69}, "method": "One cell of this glass, which learned potentials quenched from the melt and DFT then relaxed. One cell's values scatter about the glass's. Springs kept the hot anions from pairing. So fast a quench leaves more disorder than a real glass has, and the composition may really crystallise or unmix. VASP then calculated the cells in r²SCAN+rVV10 at one k-point, without spin. A cell counts as relaxed if no force is over 0.15 eV/Å. A learned potential proposes how the ions follow a strain or a field, and directions in which it slides are pinned. That can leave one cell's modulus a fifth too high. The moduli are Voigt's averages, an upper bound. Neighbours are counted within 1.32 times the cation's usual distance to its three nearest anions, and their means are over the cations. The mean bond length averages each kind of bond's median. The formation energy is from the elements' crystals and molecules, whose runs had their own cutoff and k-meshes, with no correction. The electrons' responses are plain r²SCAN's. The spectrum is of independent electrons on a finer mesh, with the empty bands raised by HSE06's shift. Tauc's line is fitted where α is 30,000 to 200,000 per cm, and no gap is given where it ends well below the cells' lowest transitions. The index is at 633 nm, from ε∞ in a finite field, with that spectrum's dispersion.", "check_against_measurements": {"summary": "Against measurements on dense films and bulk glasses of oxides and oxynitrides, this method's mean error, and its root-mean-square error in a change, were: density 1% low and 5% (45 cases); Young's modulus 18% low and 21% (29 cases); index 1% high and 3% (34 cases); dielectric constant κ 3% low and 37% (76 cases); Tauc gap 13% low and 23% (31 cases, and 1 with no value). Over amorphous materials of all sorts, they were 1% high and 2% for 50 bond lengths, and 1% high and 13% for 53 coordination numbers. No formation energy or thermal conductivity was compared.", "properties": {"density": {"bar": "met", "least_change_taken_as_resolved": "12%"}, "Young's modulus": {"bar": "missed, with an error in a change of 21% (23% among films), against a bar of 11% and 64% for predicting no change", "least_change_taken_as_resolved": "26%"}, "refractive index": {"bar": "missed, with an error in a change of 4.1% among films, against a bar of 3.5% and 19% for predicting no change", "least_change_taken_as_resolved": "7%"}, "dielectric constant κ": {"bar": "missed, with an error in a change of 37% (45% among films), against a bar of 15% and 90% for predicting no change", "least_change_taken_as_resolved": "57%"}, "Tauc gap": {"bar": "missed, with an error in a change of 23%, against a bar of 9% and 39% for predicting no change", "least_change_taken_as_resolved": "26%"}, "mean bond length": {"bar": "missed, with an error in a change of 2.7% among films, against a bar of 2% and 22% for predicting no change", "least_change_taken_as_resolved": "4%"}, "mean coordination number": {"bar": "missed, with an error in a change of 13% (15% among films), against a bar of 10% and 69% for predicting no change", "least_change_taken_as_resolved": "17%"}}}, "known_limit": "In the comparison with measurements, five of nine films with much La or Zr had a calculated κ of 1.6 to 1.8 times the measured one, though two of LaLuO₃ had a third too little. So a rise in κ that comes from adding either may not be real.", "atoms_in_the_cell": {"La": 15, "Nb": 4, "O": 61, "Y": 19}, "density_g_per_cm3": 5.451, "youngs_modulus_gpa": 80.412, "mean_coordination": 6.132, "mean_bond_length_angstrom": 2.321, "formation_energy_ev_per_atom": -3.655, "static_dielectric_constant": 21.238, "refractive_index": 2.028, "tauc_gap_ev": 4.59, "bulk_modulus_gpa": 84.601, "shear_modulus_gpa": 29.969, "electronic_dielectric_constant": 3.98, "hse06_gap_between_levels_at_gamma_ev": 4.374, "failures": [], "structure_from_the_learned_potential": {"cubic_cell_side_angstrom": 11.616, "positions_angstrom": {"La": [[2.667, 2.17, 1.198], [8.804, 6.172, 1.303], [8.443, 9.956, 2.0], [7.45, 5.056, 8.011], [0.258, 4.544, 2.735], [2.794, 10.324, 1.914], [6.405, 9.271, 8.265], [8.369, 2.366, 0.917], [11.273, 0.487, 2.873], [8.518, 0.925, 9.181], [0.62, 4.925, 6.678], [1.784, 8.186, 7.278], [3.915, 3.879, 5.163], [8.113, 3.669, 4.409], [2.641, 6.932, 4.068]], "Nb": [[1.906, 2.329, 8.573], [5.545, 7.823, 1.839], [4.104, 5.851, 8.018], [10.875, 1.912, 5.971]], "O": [[3.977, 2.807, 2.97], [4.094, 8.488, 2.884], [0.662, 1.35, 4.926], [9.288, 7.705, 3.178], [2.376, 4.817, 1.705], [1.494, 0.759, 9.77], [2.837, 6.175, 6.521], [10.198, 0.523, 7.153], [5.326, 5.082, 9.326], [6.382, 8.556, 6.105], [2.762, 3.875, 7.762], [0.552, 7.21, 2.934], [4.459, 5.579, 3.793], [0.217, 2.701, 7.61], [8.123, 5.611, 5.855], [4.538, 7.646, 8.336], [9.196, 8.776, 5.831], [1.232, 3.378, 10.139], [4.577, 10.972, 6.974], [7.657, 10.514, 10.149], [4.102, 3.649, 11.562], [6.936, 2.719, 8.136], [7.097, 0.265, 1.775], [9.901, 2.378, 10.51], [10.415, 11.185, 9.924], [9.367, 1.481, 4.825], [8.616, 4.743, 11.162], [3.891, 1.812, 8.923], [6.815, 1.618, 10.85], [2.582, 6.371, 9.441], [10.994, 8.726, 8.66], [6.708, 3.192, 2.384], [6.327, 9.036, 0.684], [9.391, 4.308, 2.566], [6.636, 6.286, 2.202], [4.433, 6.847, 0.586], [9.813, 0.39, 1.113], [5.92, 2.568, 5.085], [7.47, 11.354, 7.458], [0.51, 9.942, 6.303], [0.029, 7.091, 6.004], [3.019, 8.959, 5.437], [1.634, 4.635, 4.62], [0.276, 2.569, 1.594], [2.118, 9.592, 9.033], [9.813, 8.394, 0.453], [1.96, 0.725, 7.311], [10.152, 5.324, 8.27], [10.535, 3.703, 5.464], [0.05, 5.704, 0.119], [8.181, 7.76, 8.806], [3.834, 11.432, 3.923], [4.733, 10.082, 10.088], [4.294, 0.43, 1.111], [1.271, 0.174, 1.121], [1.021, 10.25, 3.52], [5.337, 5.198, 6.756], [2.075, 8.634, 0.345], [9.787, 10.483, 3.751], [6.615, 8.824, 3.307], [6.629, 11.496, 4.826]], "Y": [[3.437, 11.274, 8.81], [10.555, 4.424, 10.214], [5.947, 1.062, 6.657], [11.035, 8.685, 4.395], [0.255, 7.724, 0.884], [5.397, 2.971, 9.91], [7.71, 7.498, 4.731], [2.337, 5.059, 11.195], [3.494, 8.246, 10.397], [5.573, 1.195, 3.148], [11.444, 1.02, 11.26], [6.023, 11.242, 11.553], [8.662, 10.987, 5.619], [0.205, 10.854, 8.312], [4.922, 4.587, 1.905], [9.394, 9.199, 10.117], [2.124, 11.09, 5.341], [9.878, 7.398, 7.415], [5.106, 9.738, 4.836]]}}, "structure_relaxed_by_dft": {"cubic_cell_side_angstrom": 11.597, "positions_angstrom": {"La": [[2.667, 2.164, 1.179], [8.785, 6.159, 1.283], [8.43, 9.936, 1.983], [7.446, 5.081, 8.041], [0.263, 4.54, 2.723], [2.789, 10.299, 1.915], [6.379, 9.273, 8.229], [8.363, 2.357, 0.941], [11.254, 0.485, 2.882], [8.509, 0.935, 9.162], [0.614, 4.91, 6.666], [1.765, 8.168, 7.282], [3.902, 3.865, 5.159], [8.096, 3.682, 4.42], [2.63, 6.927, 4.078]], "Nb": [[1.92, 2.329, 8.556], [5.542, 7.809, 1.844], [4.094, 5.843, 7.997], [10.835, 1.916, 5.965]], "O": [[3.955, 2.801, 2.965], [4.089, 8.476, 2.888], [0.65, 1.351, 4.926], [9.283, 7.673, 3.156], [2.384, 4.828, 1.715], [1.482, 0.761, 9.738], [2.828, 6.174, 6.505], [10.161, 0.525, 7.139], [5.317, 5.093, 9.327], [6.361, 8.52, 6.081], [2.787, 3.873, 7.741], [0.558, 7.177, 2.931], [4.457, 5.575, 3.806], [0.229, 2.686, 7.607], [8.129, 5.628, 5.875], [4.529, 7.642, 8.322], [9.169, 8.759, 5.802], [1.267, 3.392, 10.129], [4.605, 10.947, 6.979], [7.644, 10.498, 10.127], [4.102, 3.654, 11.548], [6.952, 2.715, 8.123], [7.078, 0.255, 1.769], [9.898, 2.368, 10.502], [10.395, 11.147, 9.904], [9.34, 1.482, 4.792], [8.6, 4.749, 11.106], [3.902, 1.807, 8.961], [6.814, 1.616, 10.833], [2.558, 6.378, 9.417], [10.963, 8.703, 8.616], [6.682, 3.18, 2.366], [6.32, 9.011, 0.675], [9.362, 4.271, 2.543], [6.638, 6.277, 2.23], [4.438, 6.832, 0.582], [9.796, 0.361, 1.118], [5.926, 2.571, 5.071], [7.462, 11.333, 7.438], [0.483, 9.936, 6.282], [0.025, 7.076, 5.987], [3.004, 8.958, 5.448], [1.633, 4.608, 4.622], [0.264, 2.563, 1.564], [2.11, 9.59, 9.019], [9.784, 8.392, 0.434], [2.002, 0.736, 7.286], [10.154, 5.318, 8.27], [10.481, 3.709, 5.486], [0.03, 5.703, 0.155], [8.144, 7.729, 8.761], [3.822, 11.419, 3.92], [4.729, 10.061, 10.073], [4.281, 0.416, 1.108], [1.256, 0.158, 1.126], [1.021, 10.2, 3.499], [5.331, 5.186, 6.752], [2.08, 8.589, 0.351], [9.778, 10.457, 3.736], [6.609, 8.831, 3.295], [6.613, 11.481, 4.817]], "Y": [[3.438, 11.263, 8.803], [10.56, 4.408, 10.206], [5.953, 1.07, 6.646], [11.019, 8.667, 4.39], [0.244, 7.733, 0.898], [5.412, 2.985, 9.907], [7.684, 7.473, 4.704], [2.346, 5.078, 11.189], [3.5, 8.23, 10.376], [5.561, 1.192, 3.139], [11.419, 0.991, 11.248], [6.013, 11.23, 11.526], [8.643, 10.965, 5.593], [0.204, 10.836, 8.292], [4.904, 4.584, 1.911], [9.363, 9.169, 10.073], [2.112, 11.064, 5.333], [9.837, 7.367, 7.368], [5.088, 9.727, 4.837]]}}, "run_times": ["melt and quench on the learned potential PET-MAD-S 1.6 (with VASP's single points, to correct its pressure), 6 runs (98 to 99 atoms): 4,342 to 7,647 s each on 4 vCPUs (AMD EPYC, Intel Xeon).", "r²SCAN+rVV10 relaxation in VASP, 6 runs (98 to 99 atoms): 472 to 1,072 s each on 16 vCPUs (AMD EPYC).", "r²SCAN response to a field in VASP, 4 runs (98 to 99 atoms): 4,405 to 5,550 s each on 16 vCPUs (AMD EPYC).", "r²SCAN response to a field in VASP (again, by damped steps, as the Born charges had missed their sum rule) (99 atoms): 5,029 s on 16 vCPUs (AMD EPYC).", "r²SCAN+rVV10 force constants in VASP, 4 runs (98 to 99 atoms): 792 to 1,850 s each on 16 vCPUs (AMD EPYC).", "r²SCAN+rVV10 elastic constants in VASP, 6 runs (98 to 99 atoms): 1,359 to 2,633 s each on 16 vCPUs (AMD EPYC, Intel Xeon).", "HSE06 levels in VASP, 4 runs (98 to 99 atoms): 451 to 754 s each on 16 vCPUs (AMD EPYC, Intel Xeon).", "r²SCAN optical spectrum in VASP, 4 runs (98 to 99 atoms): 1,222 to 1,973 s each on 16 vCPUs (AMD EPYC, Intel Xeon)."]}